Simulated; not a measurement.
{"formula": "Sr2ZnSbAs", "space_group": "Cmc2_1", "property": "refractive index and optical absorption", "method": {"name": "r²SCAN+rVV10 by independent particles, moved to HSE06's gap, without excitons, local fields, phonons or spin–orbit coupling", "program": "dft", "known_error": "In our tests on 54 crystals with direct gaps over 1.2 eV, it missed the refractive index measured below the gap by 3% on average, while Abbe numbers were about a quarter too high, and absorption near the edge was often only half the measured."}, "notes": ["If p, d or f levels of Sb form a band edge, spin–orbit coupling mixes them, which can brighten a weak or forbidden transition, though not one that parity forbids, and can shrink the spread between polarisations."], "caution": "Some of these results are doubtful; see the notes after them.", "values": {"refractive_index_at_long_wavelengths": 3.17, "electronic_permittivity": 10.1, "refractive_index_at_589_nm": 3.68, "refractive_index_at_589_nm_by_polarisation": {"along a": 3.74, "along b": 3.52, "along c": 3.77}, "birefringence_at_long_wavelengths": 0.044, "birefringence_at_589_nm": 0.257, "abbe_number": null, "onset_of_direct_absorption_at_1_per_μm_eV": 1.06, "onset_above_band_gap_eV": 0.3, "onset_of_direct_absorption_at_10_per_μm_eV": 2.17, "direct_absorption_at_589_nm_per_μm": 9.4, "efficiency_of_an_ideal_solar_cell_0.5_μm_thick_by_direct_absorption_percent": 20.5}, "structure": {"cell": {"a": 4.46, "b": 16.571, "c": 7.904}, "sites": [["Sr", "4a", 0, 0.0339, 0], ["Sr", "4a", 0, 0.2193, 0.3568], ["Zn", "4a", 0, 0.409, 0.1536], ["Sb", "4a", 0, 0.429, 0.7935], ["As", "4a", 0, 0.1625, 0.728]], "relaxed_in": "r²SCAN+rVV10", "starting_structure": "a calculated one from the Open Quantum Materials Database"}, "ground_state": {"method": "r²SCAN+rVV10", "program": "dft", "energy_above_hull_meV_per_atom": 23, "magnetic_order": "none"}, "notes_on_the_results": {"notes": ["Every transition is moved up by 0.28 eV, which makes the least direct gap 0.76 eV, as in HSE06. That is also its band gap.", "The transition across r²SCAN+rVV10's least direct gap, at Γ, is weak: its Kane energy 2|p|²/m is 0.35 eV, as a mean over polarisations (1.1 along a, 0.00 along b and 0.00 along c). The first transition at that point whose mean Kane energy is 1 eV or more lies 0.22 eV higher.", "Some polarisation reaches 1 per μm at 1.00 eV, and at 1.18 eV all of them do, a spread of 0.18 eV. By axis, it is first reached at 1.18 eV along a, 1.00 eV along b and 1.17 eV along c.", "Up to 8 eV, the mean ε₂, smoothed by 0.1 eV, has a peak of 15 at 3.2 eV.", "Light of 589 nm lies above the direct gap, so the index there is the real part of a complex one, which we haven't tested and which can change fast with the wavelength. The mean index rises by 0.5653 from 656 to 486 nm, for an Abbe number of 4.7, which doesn't count, since the crystal absorbs at or near those wavelengths.", "Sunlight (AM1.5G) offers 56.8 mA/cm² above the band gap of 0.76 eV, of which a film 500 nm thick on a mirror, with no reflection at its front, absorbs 46.6. With only the radiative loss of a perfect absorber with that gap, a film's efficiency would be 20.5%.", "Spin–orbit coupling, which is left out, narrows the least direct gap by 0.09 eV, and may move the onsets by as much.", "The onsets share the error of HSE06's gap. In our tests on 27 semiconductors to which it gave under 1 eV, HSE06 missed the measured gap by 0.2 eV on average.", "The remaining notes are on the crystal's structure and ground state.", "In r²SCAN+rVV10, a gap as narrow as this crystal's is often half the real one, or less."]}, "run_times": {"this_property": ["HSE06 single point (10 atoms, 48 k-points): 21 s on 16 vCPUs (AMD EPYC).", "r²SCAN+rVV10 single point with independent-particle optics (10 atoms, 144 k-points, 134 bands, k·p interpolation between the k-points): 2.2 min on 4 vCPUs (AMD EPYC).", "r²SCAN+rVV10 single point with independent-particle optics (10 atoms, 144 k-points, 1 k-point for the optics, 34 empty bands): 77 s on 4 vCPUs (AMD EPYC).", "Together these used 20 vCPU-minutes."]}}